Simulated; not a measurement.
{"property": "core-level binding energies and their shifts (XPS)", "surface": "β-Si₃N₄(0001) with 6.0 NH₂ and 6.0 NH per nm²", "species": "W(NtBu)2(NMe2)2 (bis(tert-butylimido)bis(dimethylamido)tungsten), adsorbed whole. No atom of it is within bonding distance of the surface, and it has no ordinary hydrogen bond.", "structure_from": "r²SCAN+rVV10 in our DFT code relaxed it, after a search with a learned potential. It's the lowest structure found in which the adsorbate stays whole, and its reactions, which may lead lower, weren't searched for. In that functional it lies at -0.83 eV from the clean slab and the free adsorbate.", "series": ["Core levels after adsorption of compounds of W on β-Si₃N₄(0001) with 6.0 NH₂ and 6.0 NH per nm², changing the ligands", "Core levels after adsorption of W(NtBu)2(NMe2)2 on the metals, nitrides and oxides that meet in selective deposition, changing the surface", "Core levels after adsorption of W(NtBu)2(NMe2)2 on β-Si₃N₄(0001), changing how the surface is ended"], "slab": "The slab was cut from the bulk crystal, with five atomic planes. Its lowest layers are held at the bulk's places, and their cut bonds are capped with H. Its top was annealed with the learned potential PET-MAD-S 1.6, and r²SCAN+rVV10 then chose among several forms. Here its cell has 45 Si, 73 N, 75 H, W and 12 C in all, on 1.50 nm², which makes 0.67 of the added species per nm². The crystal's own narrow channels run straight through the slab, to its held back.", "definition": "A binding energy is the energy that takes one electron out of that atom's core shell, with the other electrons relaxed and the nuclei held, as in the main line of an X-ray photoelectron spectrum (XPS). It counts from the clean face's vacuum level, with the substrate's own lines held where they are on the clean face, as spectra are aligned in practice. A measured spectrum counts from the sample's Fermi level, and so lies several eV lower, so it's the distances between the lines here, the substrate's included, that compare with one. A shift is this line less the other, so that a positive one is a higher binding energy. Its initial-state part is the change in the depth of the shell's Kohn–Sham level without a hole, and its final-state part is the rest, which is negative where the hole is better screened. Satellites, multiplets and vibrations are left out.", "method": "Plane-wave PAW DFT in VASP 6.6.1, in r²SCAN, HSE06 and PBEsol, all on that one structure, with a cutoff of 450 eV, real-space projectors, Gaussian smearing of 0.05 eV, the Γ point, and the Coulomb kernel cut off across the vacuum. The PAW files are Si_GW, N_GW, H, W_sv_GW and C. Each energy is the difference of two self-consistent total energies, with and without the hole (ΔSCF). The hole is spherical and has no spin, and the rest of the core is frozen. The runs have no spin. The electron leaves the slab. Our own classical correction turns the thin slab, with a hole in every cell, into a thick solid with one hole. It treats the hole as a charge in a layered dielectric (after Komsa and Pasquarello, Phys. Rev. Lett. 110, 095505, 2013), whose permittivity is the slab's own answer to a field in r²SCAN. With a hole the bands' fillings are held, with few or no empty bands, so VASP's warnings of too few bands and of their order are expected. The energy is minimised until a step gains under 3 meV, or for at most 16 steps (twice, if those still gain over 30), in PBEsol from the ground state's orbitals, and then in each other functional from the last one's. That aims at the state which grows out of the ground state, though where the hole pulls an empty level down, electrons can drift into it. Charges are Bader's, from critic2, and count the hole's own. They're only a rough guide to a shift, since a hole makes its atom's basin swell, and the border between two atoms of one element moves easily. So a species' gain of Bader electrons overstates what the hole draws from the slab, most of all where its atom is bonded to the surface. A bond here is a distance within about 0.4 Å of the sum of two covalent radii.", "scale": "The calculation gives only differences, so each functional is made to match one measured line of each element, which no shift depends on: W 4f7/2 at 31.4 eV from the Fermi level in tungsten (as given by the X-Ray Data Booklet), with HSE06 made to match r²SCAN on a smaller cell of it; N 1s at 405.52 eV in NH3 gas (as given by Jana and Herbert, 2023); C 1s at 290.84 eV in CH4 gas (as given by Wang and Chong, 2025); Si 2p3/2 at 107.1 eV in SiH4 gas (our estimate from the 107.3 eV that Ozaki et al., 2016 give for Si 2p, which we take for the doublet's centre).", "known_errors": "Our lab check was on OH, water and small molecules on oxides, half of them on TiO₂. r²SCAN missed 14 measured shifts between two lines of one element in one sample by 0.30 eV on average, or 11% of their mean size (HSE06 by 0.31 eV and PBEsol by 0.29 eV), and by 1.1 at most, and had the right sign in 14 of the 14 of 0.2 eV or more. It missed 4 distances between lines of unlike elements by 0.34 eV on average, or 0.16% (HSE06 by 0.26 eV and PBEsol by 0.53 eV), and by 0.5 at most. That met our own marks. It had no case like this one, with such a species on this sort of substrate, so these values' errors may be larger. A transition metal's own line in a compound is less sure: r²SCAN missed 6 measured shifts of Ti, Cr, Fe and Co between gases by 0.45 eV on average, or 18% (HSE06 by 0.30 eV). The scale of W is set in a metallic crystal, and carries over to other materials less well. On such scales r²SCAN's binding energies of gases were off from measurements by -0.1 to +0.1 eV for Sn, -1.2 to -0.3 eV for Ti, -1.1 to -0.3 eV for Cr, +0.3 to +0.4 eV for Fe and +0.2 to +0.9 eV for Co (at most 0.3%), and no other element was tested. A distance between such a line and another element's has that error too, and shifts between like compounds should be surer. On the molecules by which we chose the PAW files, r²SCAN's shifts differed on average from those of all-electron PySCF, whose whole core relaxes, by 0.07 eV for W (1%; 4 molecules; 0.03 eV in the final-state part alone), 0.04 eV for N (1%; 8 molecules; 0.02 eV in the final-state part alone), 0.05 eV for C (1%; 10 molecules; 0.03 eV in the final-state part alone) and 0.18 eV for Si (7%; 6 molecules; 0.11 eV in the final-state part alone). In tests on a few insulators and semiconductors, a line moved by 0.03 eV on average and 0.16 at most with the holes twice as far apart, at the same coverage (21 holes, in PBEsol); by 0.03 eV on average and 0.10 at most with a thicker slab (9 holes, in PBEsol); by 0.01 eV on average and 0.08 at most with a finer k-mesh (15 holes, in PBEsol); by 0.03 eV on average and 0.13 at most with a cutoff of 600 eV and exact projectors (9 holes, in r²SCAN). Between our thin slabs of one compound, the distance of the substrate's own lines from each other varies by up to about 0.4 eV (0.7 in SrTiO₃). No shift of a surface species from a free molecule was checked against measurements, and such a one also has the error of the face's vacuum level. The lines are for this coverage, and include the field of the species in the other cells. In three PBEsol tests outside metals, a quarter of the coverage moved a line by 0.14 to 0.37 eV, or 14 to 27% of the species' change to the vacuum level. A line also depends on its structure: bonds 0.02 Å shorter moved one molecule's Hf 4f by 0.22 eV.", "substrate": {"about": "Its own lines are of a hole on one atom near the clean slab's middle, which is only 4 Å under its outermost atoms, moved by their initial-state shifts to the mean of that element's atoms there.", "binding_energy_eV": {"Si 2p3/2": {"r²SCAN": 104.67, "HSE06": 104.68, "PBEsol": 104.55}, "N 1s": {"r²SCAN": 400.42, "HSE06": 400.44, "PBEsol": 400.55}}, "standard_deviation_of_those_atoms'_levels_in_r²SCAN_eV": {"Si": 0.05, "N": 0.1}, "electronic_permittivity_in_the_slab's_middle_in_r²SCAN": 4.0, "change_of_the_vacuum_level_from_the_clean_face's_in_r²SCAN_eV": -0.06}, "lines": [{"line": "W 4f7/2", "atom": "W1", "which_is": "W in W(NtBu)2(NMe2)2 (which has no bond to the surface), bonded to 4 N", "atoms_like_it_with_itself": 1, "bond_lengths_ang": {"N": [1.77, 1.77, 1.96, 1.96]}, "height_over_the_clean_face's_outermost_heavy_atom_ang": 4.2, "binding_energy_eV": {"r²SCAN": 37.51, "HSE06": 37.68, "PBEsol": 37.2}, "shifts": [{"from": "free W(NtBu)2(NMe2)2's W bonded to 4 N", "eV": {"r²SCAN": -0.63, "HSE06": -0.64, "PBEsol": -0.67}, "initial-state_part_in_r²SCAN_eV": 0.03, "final-state_part_in_r²SCAN_eV": -0.66}], "in_r²SCAN": {"bader_charge_without_and_with_the_hole_e": [2.41, 2.14], "species'_gain_of_bader_electrons_with_the_hole": 0.05, "correction_for_the_hole's_images_already_included_eV": 2.72}}, {"line": "N 1s", "atom": "N2", "which_is": "N in W(NtBu)2(NMe2)2 (which has no bond to the surface), bonded to 2 C and W", "atoms_like_it_with_itself": 2, "bond_lengths_ang": {"C": [1.45, 1.45], "W": [1.96]}, "height_over_the_clean_face's_outermost_heavy_atom_ang": 3.1, "binding_energy_eV": {"r²SCAN": 402.6, "HSE06": 402.64, "PBEsol": 402.73}, "shifts": [{"from": "the substrate's own line", "eV": {"r²SCAN": 2.18, "HSE06": 2.21, "PBEsol": 2.18}, "initial-state_part_in_r²SCAN_eV": 2.04, "final-state_part_in_r²SCAN_eV": 0.14}, {"from": "free W(NtBu)2(NMe2)2's N bonded to 2 C and W", "eV": {"r²SCAN": -0.73, "HSE06": -0.74, "PBEsol": -0.76}, "initial-state_part_in_r²SCAN_eV": 0.04, "final-state_part_in_r²SCAN_eV": -0.77}], "in_r²SCAN": {"bader_charge_without_and_with_the_hole_e": [-1.26, -1.19], "species'_gain_of_bader_electrons_with_the_hole": 0.05, "range_of_the_like_atoms'_initial-state_shifts_from_this_one_eV": [0.0, 0.08], "correction_for_the_hole's_images_already_included_eV": 2.67}}, {"line": "C 1s", "atom": "C3", "which_is": "C in W(NtBu)2(NMe2)2 (which has no bond to the surface), bonded to 3 H and N", "atoms_like_it_with_itself": 4, "bond_lengths_ang": {"H": [1.09, 1.1, 1.1], "N": [1.45]}, "height_over_the_clean_face's_outermost_heavy_atom_ang": 2.8, "binding_energy_eV": {"r²SCAN": 289.96, "HSE06": 289.98, "PBEsol": 289.88}, "shifts": [{"from": "free W(NtBu)2(NMe2)2's C bonded to 3 H and N", "eV": {"r²SCAN": -0.91, "HSE06": -0.91, "PBEsol": -0.95}, "initial-state_part_in_r²SCAN_eV": -0.05, "final-state_part_in_r²SCAN_eV": -0.86}], "in_r²SCAN": {"bader_charge_without_and_with_the_hole_e": [0.35, -0.79], "species'_gain_of_bader_electrons_with_the_hole": 0.06, "range_of_the_like_atoms'_initial-state_shifts_from_this_one_eV": [-0.08, 0.14], "correction_for_the_hole's_images_already_included_eV": 2.62}}, {"line": "N 1s", "atom": "N4", "which_is": "N in W(NtBu)2(NMe2)2 (which has no bond to the surface), bonded to C and W", "atoms_like_it_with_itself": 2, "bond_lengths_ang": {"C": [1.44], "W": [1.77]}, "height_over_the_clean_face's_outermost_heavy_atom_ang": 3.9, "binding_energy_eV": {"r²SCAN": 401.34, "HSE06": 401.41, "PBEsol": 401.51}, "shifts": [{"from": "the substrate's own line", "eV": {"r²SCAN": 0.92, "HSE06": 0.97, "PBEsol": 0.96}, "initial-state_part_in_r²SCAN_eV": 1.28, "final-state_part_in_r²SCAN_eV": -0.36}, {"from": "free W(NtBu)2(NMe2)2's N bonded to C and W", "eV": {"r²SCAN": -0.72, "HSE06": -0.72, "PBEsol": -0.77}, "initial-state_part_in_r²SCAN_eV": -0.04, "final-state_part_in_r²SCAN_eV": -0.68}], "in_r²SCAN": {"bader_charge_without_and_with_the_hole_e": [-1.26, -1.14], "species'_gain_of_bader_electrons_with_the_hole": 0.05, "range_of_the_like_atoms'_initial-state_shifts_from_this_one_eV": [0.0, 0.08], "correction_for_the_hole's_images_already_included_eV": 2.71}}, {"line": "C 1s", "atom": "C5", "which_is": "C in W(NtBu)2(NMe2)2 (which has no bond to the surface), bonded to N and 3 C", "atoms_like_it_with_itself": 2, "bond_lengths_ang": {"N": [1.44], "C": [1.53, 1.53, 1.53]}, "height_over_the_clean_face's_outermost_heavy_atom_ang": 3.6, "binding_energy_eV": {"r²SCAN": 290.22, "HSE06": 290.3, "PBEsol": 290.3}, "shifts": [{"from": "free W(NtBu)2(NMe2)2's C bonded to N and 3 C", "eV": {"r²SCAN": -0.77, "HSE06": -0.78, "PBEsol": -0.81}, "initial-state_part_in_r²SCAN_eV": -0.08, "final-state_part_in_r²SCAN_eV": -0.69}], "in_r²SCAN": {"bader_charge_without_and_with_the_hole_e": [0.47, -0.65], "species'_gain_of_bader_electrons_with_the_hole": 0.05, "correction_for_the_hole's_images_already_included_eV": 2.67}}, {"line": "C 1s", "atom": "C6", "which_is": "C in W(NtBu)2(NMe2)2 (which has no bond to the surface), bonded to 3 H and C", "atoms_like_it_with_itself": 6, "bond_lengths_ang": {"H": [1.09, 1.09, 1.09], "C": [1.53]}, "height_over_the_clean_face's_outermost_heavy_atom_ang": 3.8, "binding_energy_eV": {"r²SCAN": 289.08, "HSE06": 289.11, "PBEsol": 289.09}, "shifts": [{"from": "free W(NtBu)2(NMe2)2's C bonded to 3 H and C", "eV": {"r²SCAN": -0.77, "HSE06": -0.77, "PBEsol": -0.8}, "initial-state_part_in_r²SCAN_eV": -0.09, "final-state_part_in_r²SCAN_eV": -0.68}], "in_r²SCAN": {"bader_charge_without_and_with_the_hole_e": [0.01, -1.08], "species'_gain_of_bader_electrons_with_the_hole": 0.04, "range_of_the_like_atoms'_initial-state_shifts_from_this_one_eV": [-0.19, 0.11], "correction_for_the_hole's_images_already_included_eV": 2.68}}], "agreement_of_the_functionals": {"shifts_whose_sign_they_agree_on": 8, "shifts_whose_sign_they_disagree_on": 0, "their_mean_span": "0.04 eV, or 4% of the shifts' mean size"}, "clean_face's_top_atoms'_binding_energies_in_r²SCAN_eV": ["N bonded to 2 H and Si, 0.0 Å deep: 402.16", "N bonded to H and 2 Si, 1.5 Å deep: 400.95", "N bonded to 3 Si, 1.2 Å deep: 400.59", "N bonded to 3 Si, 2.9 Å deep: 400.64"], "structure": {"about": "In Å, with z along the outward normal. The atoms with lines are numbered, and the rest of the species and the slab's nearest atoms follow.", "cell_ang": [[13.158, 0.0, 0.0], [-6.579, 11.395, 0.0], [0.0, 0.0, 27.0]], "atoms": ["W1 0.00 0.00 0.00", "N2 -1.51 -0.61 -1.10", "C3 -1.75 -2.01 -1.37", "N4 0.23 1.74 -0.27", "C5 2.66 -1.62 -0.62", "C6 2.30 3.03 -0.40", "C 3.24 -2.23 0.67", "C 2.52 -2.70 -1.69", "C 3.57 -0.49 -1.11", "N 1.36 -1.09 -0.31", "H 2.60 -3.04 1.02", "H 3.32 -1.48 1.45", "H 4.23 -2.64 0.47", "H 2.11 -2.29 -2.61", "H 3.49 -3.16 -1.91", "H 1.84 -3.49 -1.34", "H 3.65 0.29 -0.35", "H 3.16 -0.05 -2.02", "H 4.57 -0.87 -1.33", "C 0.77 3.07 -0.33", "C 0.34 3.81 0.94", "C 0.22 3.79 -1.56", "H 2.71 2.52 0.48", "H 2.63 2.49 -1.29", "H 2.71 4.04 -0.45", "H -0.75 3.87 1.00", "H 0.71 3.29 1.83", "H 0.74 4.83 0.94", "H 0.54 3.30 -2.48", "H 0.59 4.82 -1.59", "H -0.88 3.81 -1.53", "C -2.66 0.22 -1.45", "H -3.55 -0.08 -0.88", "H -2.45 1.27 -1.23", "H -2.90 0.13 -2.52", "H -2.59 -2.40 -0.77", "H -0.87 -2.61 -1.14", "H -2.00 -2.17 -2.43", "C 0.00 -1.32 2.75", "N -0.42 -0.22 1.90", "C -1.19 0.76 2.64", "H 0.59 -2.03 2.18", "H -0.87 -1.84 3.17", "H 0.60 -0.96 3.59", "H -1.49 1.59 2.00", "H -0.62 1.16 3.49", "H -2.11 0.30 3.05", "H -3.20 -1.53 -4.11", "H 1.95 1.66 -3.33", "H 5.29 -1.83 -3.34", "H 4.12 -0.87 -4.04", "H -1.29 1.94 -3.34", "H -0.16 5.13 -4.04", "H -0.13 -2.47 -4.05", "H -2.42 0.23 -5.00", "H 0.06 -0.98 -3.31", "H 0.08 6.62 -3.33", "H 0.99 3.58 -4.98", "N 0.16 -1.51 -4.17", "H 2.21 -1.08 -4.98", "H -4.56 -2.10 -3.32", "N 2.39 2.01 -4.17", "N -4.18 -1.76 -4.19", "H 3.37 2.20 -4.01", "N -1.79 2.18 -4.18", "N 0.16 6.08 -4.18", "N 4.79 -1.62 -4.19", "H -2.46 -4.65 -4.04", "H -3.20 6.04 -4.04", "H -2.44 2.93 -4.02", "H -4.62 5.52 -3.32"]}, "run_times": ["the ground state of a slab in VASP, in PBEsol and then r²SCAN and then HSE06, with its answer to a field (206 atoms): 2,935 s on 16 vCPUs (AMD EPYC).", "a core hole of a slab in VASP, in PBEsol and then r²SCAN and then HSE06, 6 runs (206 atoms): 1,641 to 2,648 s each on 16 vCPUs (AMD EPYC)."]}